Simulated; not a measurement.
{"material": "amorphous Si₂Y₂O₇ on GaN", "family": "amorphous insulators on GaN and silicon carbide", "design": {"channel": "GaN", "host": "Si", "guest": "Y", "share": 0.5, "nitrogen": 0}, "what": "one periodic stack of amorphous Si₂Y₂O₇ and GaN(0001), with two interfaces", "formula": "Ga120Y20H18N120O79Si20", "method": "Quenched from the melt with the learned potential PET-MAD, and partly relaxed in r²SCAN with the channel's inner planes held. The barriers use this stack's line-up, HSE06 edges for the channel, and dielectric-dependent PBE0 edges for the vibrating glass. The channel is two mirrored halves, whose backs are capped with hydrogen and face each other across a gap.", "check_against_measurements": {"summary": "Barriers for holes were compared with 18 photoemission values from three groups, mostly of simple oxides on GaN. A change of insulator within one group's values was 0.63 eV off, against 1.03 eV for predicting no change, but among the metal oxides alone it was hardly better than predicting no change. Barriers for electrons failed the same check (1.6 eV off, no better than no change), and oxynitrides, the interface's own dipole and the other properties are unchecked.", "properties": {"barrier for holes": {"bar": "missed, with an error in a change of 0.63 eV, where 0.5 was allowed and predicting no change gives 1.03", "least_change_taken_as_resolved": "0.65 eV"}}, "failed": {"barrier for electrons": "an error in a change of 1.63 eV, against a bar of 0.50 and 1.60 for predicting no change"}}, "known_limit": "Against 12 measured cases on GaN and SiC, ten of this method's conduction edges were within about 0.8 eV, as often high as low. MgO's was about 3 eV too low, and that of an oxide of Al and Ti 1.5 eV too high. So a change in the barrier for electrons between insulators was no better than predicting none.", "caveats": ["By our own rule, a cell is partly crystallised if its cations' strongest Bragg peak is over half a perfect crystal's. Glassy ones have 0.15 to 0.4 of it, and some lie between.", "The hybrid's gaps of these glasses can miss those of real films by about 2 eV either way. Silica's is 9.9 eV against a measured 8.9 (Afanas'ev and Stesmans, 2000), and MgO's barriers on GaN are 2.3 eV for holes and 0.1 for electrons, against a measured 1.2 and 2.8 (Supardan and colleagues, 2019)."], "against_photoemission": "This very pair wasn't compared. In the check's SiO₂ on GaN, the barrier for holes is within 0.1 eV of the median of 2 series of measurements (whose values span 1.2 eV). This design may miss by another amount.", "quench_ps": 13.8, "partly_crystallised": false, "strongest_bragg_peak_of_the_cations": 0.234, "barriers_ev": {"electrons": 2.69, "holes": 1.455}, "r2scan_gap_at_one_k_point_ev": 2.286, "largest_force_left_ev_angstrom": 0.104, "structure_from_learned_potential": {"lattice_angstrom": [[9.567, 5.524, 0.0], [-9.567, 5.524, 0.0], [0.0, 0.0, 45.806]], "sites_fractional": [["Ga", 0.0067, 0.4993, 0.614], ["Ga", 0.1625, 0.8319, 0.6108], ["Ga", 0.0043, 0.0061, 0.6109], ["Ga", 0.1623, 0.3269, 0.6132], ["Ga", 0.3401, 0.6719, 0.6115], ["Ga", 0.3394, 0.1694, 0.6132], ["Ga", 0.4955, 0.4969, 0.6141], ["Ga", 0.6706, 0.837, 0.6115], ["Ga", 0.4987, 0.9974, 0.6111], ["Ga", 0.6849, 0.3308, 0.6139], ["Ga", 0.8305, 0.6691, 0.6118], ["Ga", 0.8293, 0.1821, 0.614], ["N", 0.1706, 0.6699, 0.5986], ["N", 0.3303, 0.9985, 0.5994], ["N", 0.1733, 0.1688, 0.598], ["N", 0.3298, 0.4982, 0.5993], ["N", 0.5026, 0.8339, 0.5965], ["N", 0.5129, 0.3369, 0.6007], ["N", 0.6616, 0.6639, 0.5989], ["N", 0.8375, 0.0118, 0.6002], ["N", 0.6605, 0.1615, 0.5966], ["N", 0.8413, 0.506, 0.6001], ["N", 0.9989, 0.8353, 0.5974], ["N", 0.0013, 0.3352, 0.5983], ["Ga", 0.1671, 0.6667, 0.5558], ["Ga", 0.3332, 0.0002, 0.556], ["Ga", 0.168, 0.1675, 0.5557], ["Ga", 0.3328, 0.4996, 0.5564], ["Ga", 0.5002, 0.8333, 0.555], ["Ga", 0.5027, 0.3343, 0.557], ["Ga", 0.6652, 0.6657, 0.5561], ["Ga", 0.8337, 0.0025, 0.5565], ["Ga", 0.6662, 0.1661, 0.555], ["Ga", 0.8346, 0.5006, 0.5565], ["Ga", 0.9998, 0.8335, 0.5552], ["Ga", 0.0002, 0.3335, 0.556], ["N", 0.0, 0.5, 0.5419], ["N", 0.1667, 0.8333, 0.5419], ["N", 0.0, 0.0, 0.5419], ["N", 0.1667, 0.3333, 0.5419], ["N", 0.3333, 0.6667, 0.5419], ["N", 0.3333, 0.1667, 0.5419], ["N", 0.5, 0.5, 0.5419], ["N", 0.6667, 0.8333, 0.5419], ["N", 0.5, 0.0, 0.5419], ["N", 0.6667, 0.3333, 0.5419], ["N", 0.8333, 0.6667, 0.5419], ["N", 0.8333, 0.1667, 0.5419], ["Ga", 0.0, 0.5, 0.4991], ["Ga", 0.1667, 0.8333, 0.4991], ["Ga", 0.0, 0.0, 0.4991], ["Ga", 0.1667, 0.3333, 0.4991], ["Ga", 0.3333, 0.6667, 0.4991], ["Ga", 0.3333, 0.1667, 0.4991], ["Ga", 0.5, 0.5, 0.4991], ["Ga", 0.6667, 0.8333, 0.4991], ["Ga", 0.5, 0.0, 0.4991], ["Ga", 0.6667, 0.3333, 0.4991], ["Ga", 0.8333, 0.6667, 0.4991], ["Ga", 0.8333, 0.1667, 0.4991], ["N", 0.1667, 0.6667, 0.4852], ["N", 0.3333, 1.0, 0.4852], ["N", 0.1667, 0.1667, 0.4852], ["N", 0.3333, 0.5, 0.4852], ["N", 0.5, 0.8333, 0.4852], ["N", 0.5, 0.3333, 0.4852], ["N", 0.6667, 0.6667, 0.4852], ["N", 0.8333, 1.0, 0.4852], ["N", 0.6667, 0.1667, 0.4852], ["N", 0.8333, 0.5, 0.4852], ["N", 0.0, 0.8333, 0.4852], ["N", 1.0, 0.3333, 0.4852], ["Ga", 0.1667, 0.6667, 0.4424], ["Ga", 0.3333, 1.0, 0.4424], ["Ga", 0.1667, 0.1667, 0.4424], ["Ga", 0.3333, 0.5, 0.4424], ["Ga", 0.5, 0.8333, 0.4424], ["Ga", 0.5, 0.3333, 0.4424], ["Ga", 0.6667, 0.6667, 0.4424], ["Ga", 0.8333, 1.0, 0.4424], ["Ga", 0.6667, 0.1667, 0.4424], ["Ga", 0.8333, 0.5, 0.4424], ["Ga", 0.0, 0.8333, 0.4424], ["Ga", 1.0, 0.3333, 0.4424], ["N", 0.0, 0.5, 0.4285], ["N", 0.1667, 0.8333, 0.4285], ["N", 0.0, 0.0, 0.4285], ["N", 0.1667, 0.3333, 0.4285], ["N", 0.3333, 0.6667, 0.4285], ["N", 0.3333, 0.1667, 0.4285], ["N", 0.5, 0.5, 0.4285], ["N", 0.6667, 0.8333, 0.4285], ["N", 0.5, 0.0, 0.4285], ["N", 0.6667, 0.3333, 0.4285], ["N", 0.8333, 0.6667, 0.4285], ["N", 0.8333, 0.1667, 0.4285], ["Ga", 0.0, 0.5, 0.3857], ["Ga", 0.1667, 0.8333, 0.3857], ["Ga", 0.0, 0.0, 0.3857], ["Ga", 0.1667, 0.3333, 0.3857], ["Ga", 0.3333, 0.6667, 0.3857], ["Ga", 0.3333, 0.1667, 0.3857], ["Ga", 0.5, 0.5, 0.3857], ["Ga", 0.6667, 0.8333, 0.3857], ["Ga", 0.5, 0.0, 0.3857], ["Ga", 0.6667, 0.3333, 0.3857], ["Ga", 0.8333, 0.6667, 0.3857], ["Ga", 0.8333, 0.1667, 0.3857], ["N", 0.1667, 0.6667, 0.3718], ["N", 0.3333, 1.0, 0.3718], ["N", 0.1667, 0.1667, 0.3718], ["N", 0.3333, 0.5, 0.3718], ["N", 0.5, 0.8333, 0.3718], ["N", 0.5, 0.3333, 0.3718], ["N", 0.6667, 0.6667, 0.3718], ["N", 0.8333, 1.0, 0.3718], ["N", 0.6667, 0.1667, 0.3718], ["N", 0.8333, 0.5, 0.3718], ["N", 0.0, 0.8333, 0.3718], ["N", 1.0, 0.3333, 0.3718], ["H", 0.3333, 1.0, 0.3495], ["H", 0.1667, 0.1667, 0.3495], ["H", 0.3333, 0.5, 0.3495], ["H", 0.5, 0.8333, 0.3495], ["H", 0.6667, 0.6667, 0.3495], ["H", 0.6667, 0.1667, 0.3495], ["H", 0.8333, 0.5, 0.3495], ["H", 0.0, 0.8333, 0.3495], ["H", 1.0, 0.3333, 0.3495], ["Ga", 0.0054, 0.507, 0.9995], ["Ga", 0.1675, 0.834, 0.002], ["Ga", 0.0011, 0.0039, 0.0013], ["Ga", 0.168, 0.333, 0.0022], ["Ga", 0.3329, 0.6678, 0.9987], ["Ga", 0.3308, 0.1639, 0.0019], ["Ga", 0.5001, 0.4923, 0.0008], ["Ga", 0.6682, 0.8346, 0.999], ["Ga", 0.496, 0.0016, 0.998], ["Ga", 0.6691, 0.3381, 0.9999], ["Ga", 0.8316, 0.6674, 0.9994], ["Ga", 0.8361, 0.1709, 0.0013], ["N", 0.1697, 0.668, 0.0148], ["N", 0.3346, 0.9991, 0.0159], ["N", 0.1669, 0.1673, 0.0161], ["N", 0.337, 0.502, 0.0131], ["N", 0.5005, 0.8354, 0.0118], ["N", 0.5007, 0.329, 0.0152], ["N", 0.6645, 0.6651, 0.0135], ["N", 0.8303, 0.0008, 0.0147], ["N", 0.666, 0.168, 0.0122], ["N", 0.8378, 0.5051, 0.0137], ["N", 0.9968, 0.8331, 0.0132], ["N", 0.0027, 0.3397, 0.0147], ["Ga", 0.1672, 0.6664, 0.0569], ["Ga", 0.3342, 0.0, 0.0573], ["Ga", 0.1669, 0.1665, 0.0577], ["Ga", 0.3342, 0.5008, 0.0564], ["Ga", 0.5, 0.834, 0.0555], ["Ga", 0.5001, 0.3324, 0.0572], ["Ga", 0.6666, 0.6667, 0.0564], ["Ga", 0.8326, 0.9999, 0.0568], ["Ga", 0.6659, 0.1665, 0.056], ["Ga", 0.8344, 0.501, 0.0565], ["Ga", 0.9994, 0.8331, 0.0565], ["Ga", 0.0004, 0.3347, 0.057], ["N", 0.0, 0.5, 0.0707], ["N", 0.1667, 0.8333, 0.0707], ["N", 0.0, 0.0, 0.0707], ["N", 0.1667, 0.3333, 0.0707], ["N", 0.3333, 0.6667, 0.0707], ["N", 0.3333, 0.1667, 0.0707], ["N", 0.5, 0.5, 0.0707], ["N", 0.6667, 0.8333, 0.0707], ["N", 0.5, 0.0, 0.0707], ["N", 0.6667, 0.3333, 0.0707], ["N", 0.8333, 0.6667, 0.0707], ["N", 0.8333, 0.1667, 0.0707], ["Ga", 0.0, 0.5, 0.1134], ["Ga", 0.1667, 0.8333, 0.1134], ["Ga", 0.0, 0.0, 0.1134], ["Ga", 0.1667, 0.3333, 0.1134], ["Ga", 0.3333, 0.6667, 0.1134], ["Ga", 0.3333, 0.1667, 0.1134], ["Ga", 0.5, 0.5, 0.1134], ["Ga", 0.6667, 0.8333, 0.1134], ["Ga", 0.5, 0.0, 0.1134], ["Ga", 0.6667, 0.3333, 0.1134], ["Ga", 0.8333, 0.6667, 0.1134], ["Ga", 0.8333, 0.1667, 0.1134], ["N", 0.1667, 0.6667, 0.1274], ["N", 0.3333, 1.0, 0.1274], ["N", 0.1667, 0.1667, 0.1274], ["N", 0.3333, 0.5, 0.1274], ["N", 0.5, 0.8333, 0.1274], ["N", 0.5, 0.3333, 0.1274], ["N", 0.6667, 0.6667, 0.1274], ["N", 0.8333, 1.0, 0.1274], ["N", 0.6667, 0.1667, 0.1274], ["N", 0.8333, 0.5, 0.1274], ["N", 0.0, 0.8333, 0.1274], ["N", 1.0, 0.3333, 0.1274], ["Ga", 0.1667, 0.6667, 0.1701], ["Ga", 0.3333, 1.0, 0.1701], ["Ga", 0.1667, 0.1667, 0.1701], ["Ga", 0.3333, 0.5, 0.1701], ["Ga", 0.5, 0.8333, 0.1701], ["Ga", 0.5, 0.3333, 0.1701], ["Ga", 0.6667, 0.6667, 0.1701], ["Ga", 0.8333, 1.0, 0.1701], ["Ga", 0.6667, 0.1667, 0.1701], ["Ga", 0.8333, 0.5, 0.1701], ["Ga", 0.0, 0.8333, 0.1701], ["Ga", 1.0, 0.3333, 0.1701], ["N", 0.0, 0.5, 0.1841], ["N", 0.1667, 0.8333, 0.1841], ["N", 0.0, 0.0, 0.1841], ["N", 0.1667, 0.3333, 0.1841], ["N", 0.3333, 0.6667, 0.1841], ["N", 0.3333, 0.1667, 0.1841], ["N", 0.5, 0.5, 0.1841], ["N", 0.6667, 0.8333, 0.1841], ["N", 0.5, 0.0, 0.1841], ["N", 0.6667, 0.3333, 0.1841], ["N", 0.8333, 0.6667, 0.1841], ["N", 0.8333, 0.1667, 0.1841], ["Ga", 0.0, 0.5, 0.2268], ["Ga", 0.1667, 0.8333, 0.2268], ["Ga", 0.0, 0.0, 0.2268], ["Ga", 0.1667, 0.3333, 0.2268], ["Ga", 0.3333, 0.6667, 0.2268], ["Ga", 0.3333, 0.1667, 0.2268], ["Ga", 0.5, 0.5, 0.2268], ["Ga", 0.6667, 0.8333, 0.2268], ["Ga", 0.5, 0.0, 0.2268], ["Ga", 0.6667, 0.3333, 0.2268], ["Ga", 0.8333, 0.6667, 0.2268], ["Ga", 0.8333, 0.1667, 0.2268], ["N", 0.1667, 0.6667, 0.2408], ["N", 0.3333, 1.0, 0.2408], ["N", 0.1667, 0.1667, 0.2408], ["N", 0.3333, 0.5, 0.2408], ["N", 0.5, 0.8333, 0.2408], ["N", 0.5, 0.3333, 0.2408], ["N", 0.6667, 0.6667, 0.2408], ["N", 0.8333, 1.0, 0.2408], ["N", 0.6667, 0.1667, 0.2408], ["N", 0.8333, 0.5, 0.2408], ["N", 0.0, 0.8333, 0.2408], ["N", 1.0, 0.3333, 0.2408], ["H", 0.3333, 1.0, 0.263], ["H", 0.1667, 0.1667, 0.263], ["H", 0.3333, 0.5, 0.263], ["H", 0.5, 0.8333, 0.263], ["H", 0.6667, 0.6667, 0.263], ["H", 0.6667, 0.1667, 0.263], ["H", 0.8333, 0.5, 0.263], ["H", 0.0, 0.8333, 0.263], ["H", 1.0, 0.3333, 0.263], ["O", 0.5428, 0.4635, 0.8724], ["Si", 0.7033, 0.0133, 0.709], ["O", 0.6503, 0.5782, 0.7266], ["Si", 0.4582, 0.5247, 0.8548], ["O", 0.7452, 0.9334, 0.7331], ["O", 0.1064, 0.7942, 0.6547], ["O", 0.1316, 0.6895, 0.8461], ["O", 0.4518, 0.5139, 0.7749], ["O", 0.2779, 0.9456, 0.7223], ["O", 0.3601, 0.5391, 0.8796], ["O", 0.4335, 0.4567, 0.6535], ["O", 0.1866, 0.8423, 0.9626], ["O", 0.4365, 0.9194, 0.8681], ["O", 0.1571, 0.3065, 0.9622], ["Y", 0.5777, 0.8758, 0.8376], ["O", 0.9853, 0.0302, 0.9627], ["O", 0.3031, 0.9932, 0.9146], ["Y", 0.0531, 0.1451, 0.6893], ["O", 0.6574, 0.8433, 0.6508], ["Si", 0.4269, 0.3859, 0.796], ["O", 0.3094, 0.6437, 0.9582], ["O", 0.865, 0.2645, 0.7687], ["O", 0.8349, 0.8539, 0.9121], ["O", 0.6756, 0.8277, 0.9588], ["O", 0.7065, 0.3748, 0.8531], ["Y", 0.8982, 0.5831, 0.8464], ["Si", 0.9987, 0.8494, 0.7897], ["O", 0.4758, 0.0529, 0.7776], ["O", 0.0937, 0.6931, 0.746], ["Y", 0.5498, 0.6993, 0.7432], ["O", 0.3837, 0.7012, 0.6525], ["O", 0.983, 0.9688, 0.8075], ["Si", 0.4589, 0.8977, 0.7793], ["O", 0.6917, 0.4344, 0.9115], ["O", 0.7428, 0.1832, 0.8997], ["O", 0.5988, 0.8848, 0.7824], ["Y", 0.8921, 0.6752, 0.728], ["O", 0.3033, 0.1248, 0.9633], ["O", 0.3678, 0.4005, 0.8296], ["Si", 0.1014, 0.1958, 0.8917], ["O", 0.9411, 0.4496, 0.8816], ["O", 0.0699, 0.3578, 0.7074], ["O", 0.4639, 0.0091, 0.9576], ["O", 0.8978, 0.8273, 0.7618], ["O", 0.3546, 0.1807, 0.6528], ["O", 0.5533, 0.8764, 0.6976], ["Y", 0.2101, 0.8894, 0.8725], ["Si", 0.2402, 0.7898, 0.7285], ["Si", 0.9849, 0.3472, 0.7932], ["O", 0.0003, 0.2175, 0.8059], ["O", 0.8017, 0.3007, 0.6434], ["Si", 0.5236, 0.8506, 0.6622], ["O", 0.2767, 0.252, 0.7848], ["O", 0.5508, 0.6686, 0.8387], ["O", 0.3626, 0.7936, 0.7517], ["O", 0.0269, 0.5442, 0.9588], ["O", 0.9867, 0.1758, 0.9161], ["O", 0.9772, 0.8557, 0.6989], ["Si", 0.0933, 0.6572, 0.6738], ["O", 0.9482, 0.5766, 0.6908], ["Y", 0.6585, 0.2415, 0.7608], ["O", 0.3646, 0.5614, 0.7206], ["Y", 0.3454, 0.459, 0.9273], ["Y", 0.1635, 0.5449, 0.8744], ["O", 0.681, 0.1394, 0.7214], ["Y", 0.2211, 0.3846, 0.7465], ["O", 0.2933, 0.2932, 0.698], ["O", 0.1312, 0.4726, 0.7795], ["O", 0.0799, 0.2783, 0.8643], ["O", 0.8381, 0.7055, 0.651], ["O", 0.7021, 0.3866, 0.9607], ["O", 0.0868, 0.1379, 0.7407], ["Y", 0.2613, 0.4947, 0.6779], ["Si", 0.8872, 0.8946, 0.8777], ["O", 0.6077, 0.6061, 0.923], ["Y", 0.8452, 0.239, 0.856], ["Si", 0.0055, 0.1756, 0.9509], ["Y", 0.4948, 0.1525, 0.8319], ["O", 0.1892, 0.7058, 0.9099], ["O", 0.3707, 0.8217, 0.8086], ["Si", 0.6086, 0.3672, 0.8801], ["O", 0.5004, 0.2033, 0.8823], ["O", 0.8791, 0.2059, 0.9616], ["Si", 0.3048, 0.9916, 0.9495], ["O", 0.6645, 0.1052, 0.8301], ["O", 0.1638, 0.9136, 0.782], ["Y", 0.525, 0.0426, 0.9062], ["O", 0.2721, 0.059, 0.8408], ["O", 0.0942, 0.5411, 0.6522], ["O", 0.5612, 0.3654, 0.6868], ["O", 0.9514, 0.6953, 0.8036], ["Y", 0.152, 0.6879, 0.7945], ["O", 0.7878, 0.9414, 0.8612], ["O", 0.9454, 0.4215, 0.8195], ["Y", 0.862, 0.3288, 0.6926], ["Si", 0.7303, 0.7538, 0.9366], ["Y", 0.8662, 0.3638, 0.9256], ["Si", 0.9758, 0.834, 0.6645], ["Y", 0.1511, 0.1619, 0.8284], ["O", 0.4924, 0.2901, 0.7414], ["Si", 0.4077, 0.3181, 0.6724], ["O", 0.8329, 0.1025, 0.6866], ["O", 0.9282, 0.7785, 0.867], ["O", 0.2233, 0.707, 0.697], ["Y", 0.8959, 0.0396, 0.7688], ["O", 0.0227, 0.9878, 0.651], ["O", 0.2547, 0.2677, 0.9045], ["Si", 0.6047, 0.4149, 0.7205], ["O", 0.1443, 0.4674, 0.9207], ["O", 0.5073, 0.9791, 0.6505], ["O", 0.7862, 0.6547, 0.9569], ["O", 0.0511, 0.0375, 0.8784], ["Si", 0.6522, 0.4915, 0.9431], ["O", 0.754, 0.419, 0.7279], ["O", 0.501, 0.4429, 0.9612], ["Si", 0.1714, 0.6107, 0.9382], ["O", 0.1262, 0.2963, 0.6522], ["O", 0.539, 0.333, 0.8011], ["Y", 0.2734, 0.0952, 0.7503]]}, "structure_after_r2scan": {"lattice_angstrom": [[9.567, 5.524, 0.0], [-9.567, 5.524, 0.0], [0.0, 0.0, 45.806]], "sites_fractional": [["Ga", 0.0057, 0.4978, 0.6138], ["Ga", 0.1614, 0.8301, 0.6112], ["Ga", 0.0034, 0.004, 0.6114], ["Ga", 0.1606, 0.3254, 0.6135], ["Ga", 0.3391, 0.6702, 0.6117], ["Ga", 0.3378, 0.1679, 0.6133], ["Ga", 0.4939, 0.4951, 0.6144], ["Ga", 0.6695, 0.8358, 0.6114], ["Ga", 0.4979, 0.9961, 0.6111], ["Ga", 0.6839, 0.3288, 0.6143], ["Ga", 0.8289, 0.6669, 0.6115], ["Ga", 0.8287, 0.1806, 0.6143], ["N", 0.1702, 0.6692, 0.5987], ["N", 0.3292, 0.9972, 0.5994], ["N", 0.1718, 0.167, 0.5982], ["N", 0.3287, 0.4967, 0.5994], ["N", 0.5015, 0.8324, 0.5964], ["N", 0.5117, 0.3354, 0.6009], ["N", 0.6602, 0.6625, 0.5988], ["N", 0.8372, 0.0102, 0.6002], ["N", 0.6602, 0.1603, 0.5966], ["N", 0.8402, 0.504, 0.5999], ["N", 0.9983, 0.8337, 0.5975], ["N", 1.0, 0.3338, 0.5981], ["Ga", 0.1673, 0.6668, 0.556], ["Ga", 0.3329, 1.0, 0.5562], ["Ga", 0.1678, 0.1673, 0.5559], ["Ga", 0.3325, 0.4994, 0.5566], ["Ga", 0.5, 0.8332, 0.5551], ["Ga", 0.5027, 0.3342, 0.5572], ["Ga", 0.6648, 0.6655, 0.5562], ["Ga", 0.8339, 0.0026, 0.5567], ["Ga", 0.6661, 0.166, 0.5552], ["Ga", 0.8343, 0.5002, 0.5566], ["Ga", 0.9999, 0.8335, 0.5554], ["Ga", 1.0, 0.3332, 0.5561], ["N", 0.0, 0.5, 0.5419], ["N", 0.1667, 0.8333, 0.5419], ["N", 0.0, 0.0, 0.5419], ["N", 0.1667, 0.3333, 0.5419], ["N", 0.3333, 0.6667, 0.5419], ["N", 0.3333, 0.1667, 0.5419], ["N", 0.5, 0.5, 0.5419], ["N", 0.6667, 0.8333, 0.5419], ["N", 0.5, 0.0, 0.5419], ["N", 0.6667, 0.3333, 0.5419], ["N", 0.8333, 0.6667, 0.5419], ["N", 0.8333, 0.1667, 0.5419], ["Ga", 0.0, 0.5, 0.4991], ["Ga", 0.1667, 0.8333, 0.4991], ["Ga", 0.0, 0.0, 0.4991], ["Ga", 0.1667, 0.3333, 0.4991], ["Ga", 0.3333, 0.6667, 0.4991], ["Ga", 0.3333, 0.1667, 0.4991], ["Ga", 0.5, 0.5, 0.4991], ["Ga", 0.6667, 0.8333, 0.4991], ["Ga", 0.5, 0.0, 0.4991], ["Ga", 0.6667, 0.3333, 0.4991], ["Ga", 0.8333, 0.6667, 0.4991], ["Ga", 0.8333, 0.1667, 0.4991], ["N", 0.1667, 0.6667, 0.4852], ["N", 0.3333, 1.0, 0.4852], ["N", 0.1667, 0.1667, 0.4852], ["N", 0.3333, 0.5, 0.4852], ["N", 0.5, 0.8333, 0.4852], ["N", 0.5, 0.3333, 0.4852], ["N", 0.6667, 0.6667, 0.4852], ["N", 0.8333, 1.0, 0.4852], ["N", 0.6667, 0.1667, 0.4852], ["N", 0.8333, 0.5, 0.4852], ["N", 0.0, 0.8333, 0.4852], ["N", 1.0, 0.3333, 0.4852], ["Ga", 0.1667, 0.6667, 0.4424], ["Ga", 0.3333, 1.0, 0.4424], ["Ga", 0.1667, 0.1667, 0.4424], ["Ga", 0.3333, 0.5, 0.4424], ["Ga", 0.5, 0.8333, 0.4424], ["Ga", 0.5, 0.3333, 0.4424], ["Ga", 0.6667, 0.6667, 0.4424], ["Ga", 0.8333, 1.0, 0.4424], ["Ga", 0.6667, 0.1667, 0.4424], ["Ga", 0.8333, 0.5, 0.4424], ["Ga", 0.0, 0.8333, 0.4424], ["Ga", 1.0, 0.3333, 0.4424], ["N", 0.0, 0.5, 0.4285], ["N", 0.1667, 0.8333, 0.4285], ["N", 0.0, 0.0, 0.4285], ["N", 0.1667, 0.3333, 0.4285], ["N", 0.3333, 0.6667, 0.4285], ["N", 0.3333, 0.1667, 0.4285], ["N", 0.5, 0.5, 0.4285], ["N", 0.6667, 0.8333, 0.4285], ["N", 0.5, 0.0, 0.4285], ["N", 0.6667, 0.3333, 0.4285], ["N", 0.8333, 0.6667, 0.4285], ["N", 0.8333, 0.1667, 0.4285], ["Ga", 0.0, 0.5, 0.3857], ["Ga", 0.1667, 0.8333, 0.3857], ["Ga", 0.0, 0.0, 0.3857], ["Ga", 0.1667, 0.3333, 0.3857], ["Ga", 0.3333, 0.6667, 0.3857], ["Ga", 0.3333, 0.1667, 0.3857], ["Ga", 0.5, 0.5, 0.3857], ["Ga", 0.6667, 0.8333, 0.3857], ["Ga", 0.5, 0.0, 0.3857], ["Ga", 0.6667, 0.3333, 0.3857], ["Ga", 0.8333, 0.6667, 0.3857], ["Ga", 0.8333, 0.1667, 0.3857], ["N", 0.1667, 0.6667, 0.3718], ["N", 0.3333, 1.0, 0.3718], ["N", 0.1667, 0.1667, 0.3718], ["N", 0.3333, 0.5, 0.3718], ["N", 0.5, 0.8333, 0.3718], ["N", 0.5, 0.3333, 0.3718], ["N", 0.6667, 0.6667, 0.3718], ["N", 0.8333, 1.0, 0.3718], ["N", 0.6667, 0.1667, 0.3718], ["N", 0.8333, 0.5, 0.3718], ["N", 0.0, 0.8333, 0.3718], ["N", 1.0, 0.3333, 0.3718], ["H", 0.3333, 1.0, 0.3495], ["H", 0.1667, 0.1667, 0.3495], ["H", 0.3333, 0.5, 0.3495], ["H", 0.5, 0.8333, 0.3495], ["H", 0.6667, 0.6667, 0.3495], ["H", 0.6667, 0.1667, 0.3495], ["H", 0.8333, 0.5, 0.3495], ["H", 0.0, 0.8333, 0.3495], ["H", 1.0, 0.3333, 0.3495], ["Ga", 0.0047, 0.506, 0.9991], ["Ga", 0.166, 0.8332, 0.0017], ["Ga", 1.0, 0.003, 0.001], ["Ga", 0.1668, 0.3317, 0.0015], ["Ga", 0.3319, 0.6666, 0.9981], ["Ga", 0.3302, 0.1635, 0.0011], ["Ga", 0.4991, 0.4917, 0.0004], ["Ga", 0.6674, 0.8334, 0.9989], ["Ga", 0.4946, 0.0004, 0.9977], ["Ga", 0.6681, 0.337, 0.9998], ["Ga", 0.8308, 0.666, 0.9994], ["Ga", 0.8349, 0.1699, 0.0012], ["N", 0.1692, 0.6675, 0.0143], ["N", 0.3336, 0.9987, 0.0156], ["N", 0.1666, 0.1666, 0.0157], ["N", 0.3358, 0.5009, 0.0127], ["N", 0.4995, 0.8344, 0.0115], ["N", 0.4998, 0.3285, 0.015], ["N", 0.664, 0.6638, 0.0134], ["N", 0.8296, 0.0, 0.0146], ["N", 0.6648, 0.1669, 0.0121], ["N", 0.8374, 0.5042, 0.0135], ["N", 0.9956, 0.8324, 0.0132], ["N", 0.0023, 0.339, 0.0145], ["Ga", 0.1671, 0.6664, 0.0566], ["Ga", 0.3341, 0.0002, 0.0571], ["Ga", 0.1669, 0.1666, 0.0574], ["Ga", 0.3339, 0.5005, 0.0562], ["Ga", 0.4998, 0.8338, 0.0554], ["Ga", 0.4998, 0.3323, 0.057], ["Ga", 0.6664, 0.6665, 0.0563], ["Ga", 0.8325, 0.9998, 0.0568], ["Ga", 0.6656, 0.1663, 0.0559], ["Ga", 0.8345, 0.501, 0.0564], ["Ga", 0.9991, 0.8331, 0.0565], ["Ga", 0.0005, 0.3348, 0.0568], ["N", 0.0, 0.5, 0.0707], ["N", 0.1667, 0.8333, 0.0707], ["N", 0.0, 0.0, 0.0707], ["N", 0.1667, 0.3333, 0.0707], ["N", 0.3333, 0.6667, 0.0707], ["N", 0.3333, 0.1667, 0.0707], ["N", 0.5, 0.5, 0.0707], ["N", 0.6667, 0.8333, 0.0707], ["N", 0.5, 0.0, 0.0707], ["N", 0.6667, 0.3333, 0.0707], ["N", 0.8333, 0.6667, 0.0707], ["N", 0.8333, 0.1667, 0.0707], ["Ga", 0.0, 0.5, 0.1134], ["Ga", 0.1667, 0.8333, 0.1134], ["Ga", 0.0, 0.0, 0.1134], ["Ga", 0.1667, 0.3333, 0.1134], ["Ga", 0.3333, 0.6667, 0.1134], ["Ga", 0.3333, 0.1667, 0.1134], ["Ga", 0.5, 0.5, 0.1134], ["Ga", 0.6667, 0.8333, 0.1134], ["Ga", 0.5, 0.0, 0.1134], ["Ga", 0.6667, 0.3333, 0.1134], ["Ga", 0.8333, 0.6667, 0.1134], ["Ga", 0.8333, 0.1667, 0.1134], ["N", 0.1667, 0.6667, 0.1274], ["N", 0.3333, 1.0, 0.1274], ["N", 0.1667, 0.1667, 0.1274], ["N", 0.3333, 0.5, 0.1274], ["N", 0.5, 0.8333, 0.1274], ["N", 0.5, 0.3333, 0.1274], ["N", 0.6667, 0.6667, 0.1274], ["N", 0.8333, 1.0, 0.1274], ["N", 0.6667, 0.1667, 0.1274], ["N", 0.8333, 0.5, 0.1274], ["N", 0.0, 0.8333, 0.1274], ["N", 1.0, 0.3333, 0.1274], ["Ga", 0.1667, 0.6667, 0.1701], ["Ga", 0.3333, 1.0, 0.1701], ["Ga", 0.1667, 0.1667, 0.1701], ["Ga", 0.3333, 0.5, 0.1701], ["Ga", 0.5, 0.8333, 0.1701], ["Ga", 0.5, 0.3333, 0.1701], ["Ga", 0.6667, 0.6667, 0.1701], ["Ga", 0.8333, 1.0, 0.1701], ["Ga", 0.6667, 0.1667, 0.1701], ["Ga", 0.8333, 0.5, 0.1701], ["Ga", 0.0, 0.8333, 0.1701], ["Ga", 1.0, 0.3333, 0.1701], ["N", 0.0, 0.5, 0.1841], ["N", 0.1667, 0.8333, 0.1841], ["N", 0.0, 0.0, 0.1841], ["N", 0.1667, 0.3333, 0.1841], ["N", 0.3333, 0.6667, 0.1841], ["N", 0.3333, 0.1667, 0.1841], ["N", 0.5, 0.5, 0.1841], ["N", 0.6667, 0.8333, 0.1841], ["N", 0.5, 0.0, 0.1841], ["N", 0.6667, 0.3333, 0.1841], ["N", 0.8333, 0.6667, 0.1841], ["N", 0.8333, 0.1667, 0.1841], ["Ga", 0.0, 0.5, 0.2268], ["Ga", 0.1667, 0.8333, 0.2268], ["Ga", 0.0, 0.0, 0.2268], ["Ga", 0.1667, 0.3333, 0.2268], ["Ga", 0.3333, 0.6667, 0.2268], ["Ga", 0.3333, 0.1667, 0.2268], ["Ga", 0.5, 0.5, 0.2268], ["Ga", 0.6667, 0.8333, 0.2268], ["Ga", 0.5, 0.0, 0.2268], ["Ga", 0.6667, 0.3333, 0.2268], ["Ga", 0.8333, 0.6667, 0.2268], ["Ga", 0.8333, 0.1667, 0.2268], ["N", 0.1667, 0.6667, 0.2408], ["N", 0.3333, 1.0, 0.2408], ["N", 0.1667, 0.1667, 0.2408], ["N", 0.3333, 0.5, 0.2408], ["N", 0.5, 0.8333, 0.2408], ["N", 0.5, 0.3333, 0.2408], ["N", 0.6667, 0.6667, 0.2408], ["N", 0.8333, 1.0, 0.2408], ["N", 0.6667, 0.1667, 0.2408], ["N", 0.8333, 0.5, 0.2408], ["N", 0.0, 0.8333, 0.2408], ["N", 1.0, 0.3333, 0.2408], ["H", 0.3333, 1.0, 0.263], ["H", 0.1667, 0.1667, 0.263], ["H", 0.3333, 0.5, 0.263], ["H", 0.5, 0.8333, 0.263], ["H", 0.6667, 0.6667, 0.263], ["H", 0.6667, 0.1667, 0.263], ["H", 0.8333, 0.5, 0.263], ["H", 0.0, 0.8333, 0.263], ["H", 1.0, 0.3333, 0.263], ["O", 0.5415, 0.4593, 0.8714], ["Si", 0.6959, 0.0061, 0.7099], ["O", 0.6416, 0.5673, 0.7274], ["Si", 0.4533, 0.5173, 0.8539], ["O", 0.7366, 0.9249, 0.7339], ["O", 0.0998, 0.7871, 0.655], ["O", 0.1235, 0.6803, 0.8461], ["O", 0.4439, 0.4981, 0.7751], ["O", 0.2645, 0.9312, 0.7222], ["O", 0.3569, 0.5341, 0.8787], ["O", 0.4295, 0.453, 0.6534], ["O", 0.1798, 0.8436, 0.9623], ["O", 0.4315, 0.9195, 0.8665], ["O", 0.1533, 0.3033, 0.9615], ["Y", 0.5713, 0.8671, 0.8368], ["O", 0.9832, 0.0275, 0.9623], ["O", 0.2969, 0.9875, 0.9142], ["Y", 0.0484, 0.1408, 0.6897], ["O", 0.6554, 0.8438, 0.6504], ["Si", 0.4187, 0.371, 0.7964], ["O", 0.3074, 0.641, 0.9577], ["O", 0.8579, 0.2573, 0.769], ["O", 0.8347, 0.8506, 0.9125], ["O", 0.6736, 0.8222, 0.9589], ["O", 0.7024, 0.365, 0.8531], ["Y", 0.8913, 0.5759, 0.847], ["Si", 0.9878, 0.8362, 0.7901], ["O", 0.4631, 0.0401, 0.7771], ["O", 0.0826, 0.6781, 0.7461], ["Y", 0.5432, 0.6879, 0.745], ["O", 0.3812, 0.6974, 0.6524], ["O", 0.9742, 0.9569, 0.8078], ["Si", 0.4477, 0.8857, 0.7794], ["O", 0.6848, 0.4272, 0.9111], ["O", 0.7339, 0.1779, 0.8995], ["O", 0.5869, 0.8721, 0.7827], ["Y", 0.8827, 0.6638, 0.7284], ["O", 0.3064, 0.128, 0.9624], ["O", 0.3605, 0.3892, 0.8298], ["Si", 0.092, 0.191, 0.891], ["O", 0.9349, 0.4442, 0.8821], ["O", 0.0645, 0.3506, 0.7076], ["O", 0.4587, 0.0042, 0.9572], ["O", 0.8878, 0.8154, 0.7621], ["O", 0.3485, 0.1774, 0.6529], ["O", 0.5475, 0.8718, 0.6976], ["Y", 0.1986, 0.8784, 0.8726], ["Si", 0.2293, 0.7765, 0.7288], ["Si", 0.9798, 0.338, 0.7932], ["O", 0.997, 0.2081, 0.8049], ["O", 0.7986, 0.2963, 0.6439], ["Si", 0.52, 0.8479, 0.6623], ["O", 0.2683, 0.2376, 0.7854], ["O", 0.5433, 0.6585, 0.8367], ["O", 0.3519, 0.7818, 0.7518], ["O", 0.0245, 0.5377, 0.9582], ["O", 0.9796, 0.171, 0.9159], ["O", 0.9675, 0.8443, 0.6993], ["Si", 0.0859, 0.649, 0.6739], ["O", 0.9399, 0.568, 0.6905], ["Y", 0.6503, 0.2314, 0.7621], ["O", 0.359, 0.5552, 0.7215], ["Y", 0.3421, 0.4515, 0.9262], ["Y", 0.156, 0.5348, 0.8738], ["O", 0.6722, 0.1314, 0.7221], ["Y", 0.2171, 0.3742, 0.7467], ["O", 0.2881, 0.2922, 0.6979], ["O", 0.1252, 0.4628, 0.7791], ["O", 0.0695, 0.2735, 0.8638], ["O", 0.833, 0.7009, 0.6506], ["O", 0.699, 0.3832, 0.9604], ["O", 0.0815, 0.1279, 0.7404], ["Y", 0.2565, 0.4908, 0.679], ["Si", 0.881, 0.887, 0.8778], ["O", 0.6079, 0.6034, 0.9222], ["Y", 0.8348, 0.2349, 0.8559], ["Si", 0.0011, 0.1721, 0.9507], ["Y", 0.4819, 0.1328, 0.8327], ["O", 0.1853, 0.6992, 0.9093], ["O", 0.3603, 0.8121, 0.8089], ["Si", 0.603, 0.3597, 0.8796], ["O", 0.492, 0.1968, 0.8819], ["O", 0.8751, 0.2025, 0.9614], ["Si", 0.301, 0.9904, 0.9491], ["O", 0.6596, 0.0971, 0.8289], ["O", 0.1521, 0.898, 0.7822], ["Y", 0.5173, 0.0351, 0.9057], ["O", 0.2598, 0.0445, 0.8406], ["O", 0.0908, 0.5371, 0.6518], ["O", 0.5549, 0.3589, 0.6873], ["O", 0.9391, 0.6815, 0.8038], ["Y", 0.1416, 0.6748, 0.7949], ["O", 0.7756, 0.9253, 0.8615], ["O", 0.943, 0.4135, 0.8198], ["Y", 0.8547, 0.3206, 0.6938], ["Si", 0.7294, 0.7492, 0.9367], ["Y", 0.8581, 0.3573, 0.9256], ["Si", 0.9696, 0.8273, 0.6649], ["Y", 0.1424, 0.1503, 0.8283], ["O", 0.4831, 0.2779, 0.7416], ["Si", 0.4025, 0.3147, 0.6727], ["O", 0.8265, 0.0959, 0.6875], ["O", 0.9253, 0.7732, 0.8672], ["O", 0.2149, 0.6956, 0.6971], ["Y", 0.8913, 0.03, 0.7688], ["O", 0.018, 0.982, 0.6515], ["O", 0.2468, 0.2616, 0.9031], ["Si", 0.596, 0.4041, 0.7212], ["O", 0.144, 0.4622, 0.9201], ["O", 0.5029, 0.9758, 0.6503], ["O", 0.7846, 0.6504, 0.9567], ["O", 0.0414, 0.0329, 0.8776], ["Si", 0.6491, 0.4877, 0.9427], ["O", 0.7456, 0.4087, 0.7286], ["O", 0.4986, 0.4418, 0.9608], ["Si", 0.1686, 0.604, 0.9376], ["O", 0.1215, 0.2925, 0.6522], ["O", 0.5291, 0.3162, 0.8016], ["Y", 0.267, 0.0807, 0.7513]]}, "definitions": "The barrier for holes is the channel's valence edge less the insulator's, and that for electrons is the insulator's conduction edge less the channel's. By our own rule, the glass's valence edge passes over one filled level for every 20 anions, which in oxides usually puts it 0.2 to 0.7 eV under the highest, and with nitrogen can put it further. Its conduction edge passes over up to as many empty levels that are spread over fewer than ten atoms.", "run_times": ["r²SCAN and HSE06 on the channel's crystal (4 atoms): 11 s on 16 vCPUs (Intel Xeon).", "melt, quench and vibrations of the glass with PET-MAD, 6 runs (110 atoms): 1,613 to 2,934 s each on 4 vCPUs (AMD EPYC).", "r²SCAN relaxation of the glass in the DFT code, 6 runs (110 atoms): 93 to 789 s each on 16 vCPUs (AMD EPYC, Intel Xeon).", "levels of the glass in the DFT code, once with HSE06 and twice with dielectric-dependent PBE0, 6 runs (110 atoms): 239 to 396 s each on 16 vCPUs (AMD EPYC, Intel Xeon).", "melt and quench of the insulator on the channel with PET-MAD, 10 runs (287 atoms): 650 to 1,681 s each on 16 vCPUs (AMD EPYC, Intel Xeon).", "r²SCAN relaxation of the stack in the DFT code, 10 runs (377 atoms): 355 to 463 s each on 16 vCPUs (AMD EPYC)."]}